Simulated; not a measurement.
{"formula": "Cr3Si", "space_group": "Pm-3n", "property": "relaxed structure and ground state", "method": {"name": "OFR2", "program": "VASP 6.6.1", "in_general": "The crystal is relaxed with density functional theory in VASP, a plane-wave PAW code, using OFR2, a meta-GGA functional that takes the density's Laplacian in place of the orbitals' kinetic energy, with spin. DFT starts from a learned potential's guess (PET-MAD or PET-OMat) where that lies near the starting structure, and from the starting structure too where the guess goes far. A few collinear magnetic orders are tried wherever a moment survives, and the relaxation keeps the starting symmetry unless such an order lowers it. All this is at 0 K, for perfectly ordered crystals, without zero-point energy, spin–orbit coupling, a Hubbard U or long-range dispersion forces. VASP gives the energies, forces and stresses, and our own optimiser moves the atoms and the cell, with the stress corrected for the finite cutoff. In our tests 14 of 17 magnets with up to four atoms gave a result, for 4 to 38 core-hours each, and most larger ones hadn't after three hours on 16 CPUs. Its stress missed its energy's slope by enough to move the volumes of elemental H, Mn and Fe by 4 to 5%, and its forces on Zr were noisy by up to 0.08 eV/Å. Two elements that it doesn't take here converged in it to energies that seem too low by over 0.1 eV per atom, and a compound could do the same.", "caveats": ["In our tests this functional took one or more elements, which it isn't run on, to energies that seem too low by over 0.1 eV per atom. A compound could do the same."]}, "structure": {"cell": {"a": 4.47}, "sites": [["Cr", "6c", 0.25, 0, 0.5], ["Si", "2a", 0, 0, 0]], "relaxed_in": "OFR2", "starting_structure": "a measured one from the Crystallography Open Database", "before_relaxation": {"space_group": "Pm-3n", "cell": {"a": 4.555}, "sites": [["Cr", "6c", 0.25, 0, 0.5], ["Si", "2a", 0, 0, 0]]}}, "values": {"volume_Å3_per_atom": 11.17, "density_g_per_cm3": 6.84, "formation_energy_eV_per_atom": -0.293, "band_gap_eV": 0.0, "magnetic_order": "none"}, "measured": ["Measured at an unlisted temperature: a = 4.555 Å (Arkiv foer Kemi, Mineralogi och Geologi, A 11, 1, 1933; COD 1010032). Cells that old were often given in kX units, and so may be 0.2% too short. The relaxed volume is 5.5% smaller."], "notes_on_the_results": {"notes": ["Relaxed Cr₃Si: space group Pm-3n, 8 atoms in the primitive cell, 11.17 Å³ per atom, 6.84 g/cm³", "Neighbours: Cr has 10 Cr (2 at 2.24 and 8 at 2.74 Å) and 4 Si at 2.50 Å. Si has 12 Cr at 2.50 Å [icosahedron]. The shortest Si–Si distance is 3.87 Å.", "Formation energy: −0.293 eV per atom, from antiferromagnetic bcc Cr (space group Im-3m) and Si (space group Fd-3m).", "Magnetism: no moments. No lower state came from starting with parallel or opposed spins.", "Band gap (OFR2): none, so it is a metal. The density of states at the Fermi level, averaged over about 0.1 eV, is 0.67 per eV per atom."]}, "run_times": {"this_calculation": ["VASP, OFR2 single point, 12 runs: from 70 s (8 atoms, 54 k-points, spin-polarised, light settings) to 14 min (16 atoms, 128 k-points, spin-polarised, light settings) on 4 vCPUs, summing to 50 min.", "VASP, OFR2 single point, 5 runs (16 atoms, 128 k-points, spin-polarised, light settings): 3.1 to 7.0 min each on 16 vCPUs, summing to 21 min.", "The learned potential PET-OMat, finite-difference Hessian to precondition DFT's relaxation (8 atoms): 7 s on 4 vCPUs (AMD EPYC).", "VASP, OFR2 relaxation (8 atoms, 256 k-points, 3 steps): 3.0 min on 4 vCPUs (AMD EPYC).", "VASP, OFR2 single point with band energies (8 atoms, 500 k-points, bands at 68 k-points): 4.9 min on 4 vCPUs (AMD EPYC).", "Together these used 9.6 vCPU-hours."]}}